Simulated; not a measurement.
{"formula": "CdSe", "space_group": "P6_3mc", "property": "point defect", "of": {"defect": "Li on Cd's site", "site": ["Cd", "2b", "1/3", "2/3", 0.2501]}, "method": {"name": "HSE06 supercell at one k-point, with the atoms held where r²SCAN+rVV10 left them after a search in PBEsol, and corrected for its size", "program": "VASP 6.6.1, with our DFT code for the band gap and the permittivities, and pydefect 0.10.1 for the correction", "known_error": "Only two deep acceptors' levels were checked, which were 0.06 and 0.13 eV deeper than measured; it binds localised holes less deeply than our study in r²SCAN, by up to 2 eV in the widest gaps."}, "notes": ["This Li has no valence electron left to give once the defect's charge is −1, so at +1 the further holes are on the host's atoms, some of which may have formed a new bond. Only the nearest neighbours are listed, so longer bonds may be left out.", "The remaining notes are on the crystal's structure and ground state.", "A crystal with this formula and space group has been made, but this one began from another, predicted structure, and needn't have the same arrangement of atoms."], "caution": "Some of these results are doubtful; see the notes after them.", "structure": {"cell": {"a": 4.316, "c": 14.081}, "sites": [["Cd", "2a", 0, 0, 0], ["Cd", "2b", "1/3", "2/3", 0.2501], ["Se", "2a", 0, 0, 0.1877], ["Se", "2b", "1/3", "2/3", 0.4379]], "relaxed_in": "r²SCAN+rVV10", "starting_structure": "a calculated one from the Open Quantum Materials Database"}, "values": {"host_band_gap_eV": 1.55, "stable_charges": [1, -1], "further_charges_may_be_stable": true, "transition_levels": [{"charges": "+1/-1", "above_valence_band_eV": 0.18, "below_conduction_band_eV": 1.37}]}, "ground_state": {"method": "r²SCAN+rVV10", "program": "our DFT code", "energy_above_hull_meV_per_atom": 0, "magnetic_order": "none"}, "notes_on_the_results": {"notes": ["Charges from +1 to −1 were calculated, in a supercell of 56 atoms whose images lie 11.4 Å apart. There, at one mean-value k-point, away from Γ, VASP relaxed nine defect structures with PBEsol, and then, with r²SCAN+rVV10, the best at each charge that the defect held. A relaxation stops, often at its first step in the second functional, once it is predicted to gain under 4 meV more in the first or 8 meV in the second, and that gain is counted. One that runs out of steps may have up to 50 meV left. The size correction (after Kumagai and Oba) uses a static permittivity of 9.7 to 9.9 by axis. Of two sites it is on the one that is lowest at a charge of −1, by 0.00 eV in PBEsol. Its other charges were started only there, and on another site its levels may differ.", "VASP then ran HSE06 on three of the defect's structures and on the perfect cell, with the atoms held. Those are the states that were stable in r²SCAN or might become so, and the hybrid hasn't tested any other charge. The valence-band top is the perfect cell's highest level, moved by r²SCAN's step from its k-point to the true top, and the gap of 1.6 eV is HSE06's by our DFT code.", "As the Fermi level rises through the gap, the defect's charge goes from +1 to −1. (+1/−1) lies 0.18 eV above the valence-band top and 1.37 eV below the conduction-band bottom. It takes more than one electron at once, but there the charge 0 lies 0.09 eV higher by a hydrogen-like estimate, so near that a negative U isn't shown.", "Counting from the valence-band top, the study from r²SCAN+rVV10's energies, in the same gap, has (0/−1) at 0.13 eV. That study's energy at a charge of 0 isn't plain r²SCAN's, whose self-interaction tends to spread a carrier. The trapped hole's energy is taken from its orbital, as calculated in the same structure without that carrier.", "At a charge of −1, it has 4 Se at 2.54 Å, where Cd had 4 Se at 2.64 Å. At a charge of +1, it has 4 Se at 2.39 to 2.55 Å, where Cd had 4 Se at 2.64 Å, and lies 0.5 Å off the site, and 2 Se atoms have moved 0.9 to 1.0 Å off their sites.", "At a charge of 0, HSE06 leaves a force of 0.7 eV/Å, net of any in the perfect cell, on an atom of a localised state that misses being stable by 0.24 eV, so that state might gain up to some tenths of an eV by relaxing.", "No starting structure put a second hole into the first one's distortion, so a state with two may lie lower than any here, which would deepen its level or add one.", "A charge of 0 came out stable in r²SCAN, and here its energy is only an estimate, so the level that skips it may be false.", "The remaining notes are on the crystal's structure and ground state.", "At its size, the gap in r²SCAN+rVV10 is typically 20 to 40% too narrow, by our tests, and can be under half the real one."]}, "run_times": {"this_property": ["Our DFT code, r²SCAN single point, 2 runs (8 atoms): 8 s (54 k-points) and 14 s (243 k-points) on 4 vCPUs (AMD EPYC).", "Our DFT code, r²SCAN single point with band energies, 3 runs (8 atoms): from 9 s (54 k-points, bands at 3 k-points) to 13 s (54 k-points, bands at 46 k-points) on 4 vCPUs (AMD EPYC), summing to 34 s.", "Our DFT code, HSE06 single point (8 atoms, 98 k-points): 45 s on 16 vCPUs (AMD EPYC).", "Our DFT code, r²SCAN DFPT Γ-point phonons, permittivity and Born charges with their ground state (8 atoms, 147 k-points, 400-point k-mesh for the density and further k-points of its own for the field's response): 86 s on 16 vCPUs (AMD EPYC).", "pydefect, finite-size charge corrections, 14 runs: 2 to 3 s each on 4 vCPUs, summing to 29 s.", "Its runs, timed or not, include those on the perfect crystal, and the semilocal search for the defect's structures."]}}